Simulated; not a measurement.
{"formula": "CaMgPd", "space_group": "P-62m", "property": "optical response and colour of a metal", "method": {"name": "r²SCAN", "program": "dft", "known_error": "In our tests on 21 metals, its reflectance near 633 nm missed the measured one by 4 percentage points in the median, but by 19 to 28 in copper, TiN and AuAl₂, and in an earlier test by 38 in VN."}, "notes": ["The spectrum is that of independent particles, without local fields or spin–orbit coupling. The free electrons' damping isn't calculated, but taken as 0.1 eV. The transitions between bands are smeared by 0.1 eV, and their lifetimes, which would smooth peaks and dips, are left out.", "A reflectance is a flat surface's at normal incidence, and the colour is that of its mirror reflection in daylight. They and ε are means over polarisations. The film is free-standing and has that mean ε, and the sunlight is AM1.5G. The sphere is far smaller than the wavelength, and a value for a range is a mean over photon energy.", "The lowest plasmon is taken as the first energy at which ε₁ rises through zero with an ε₂ under 2, or under 5 if that zero is sharp. The strongest peak of energy loss can lie far higher. Over 8 eV ε₁ often grazes zero, so the plasmon can be many eV wide, and another zero could have counted. Its energy hasn't been tested against measurement."], "caution": "The crystal's structure or ground state is in some doubt; see the notes after the results.", "structure": {"cell": {"a": 7.37, "c": 4.265}, "sites": [["Ca", "3f", 0.4141, 0, 0], ["Mg", "3g", 0.7568, 0, 0.5], ["Pd", "1a", 0, 0, 0], ["Pd", "2d", "1/3", "2/3", 0.5]], "relaxed_in": "r²SCAN", "starting_structure": "a calculated one from the Open Quantum Materials Database"}, "values": {"unscreened_plasma_energy_of_free_electrons_eV": 4.36, "least_unscreened_plasma_energy_over_polarisations_eV": 4.17, "polarisation_of_plasmon_and_onset": "none, as they are those of the mean ε", "lowest_plasmon_eV": 8.8, "interband_onset_eV": null, "reflectance_percent": {"450 nm": 53, "550 nm": 70, "633 nm": 76, "650 nm": 77}, "permittivity_at_633_nm": {"ε1": -13, "ε2": 7.9}, "interband_ε2": {"0.5 eV": 83, "0.75 eV": 50, "1 eV": 49, "1.25 eV": 36, "1.5 eV": 17, "2 eV": 7.3, "3 eV": 5.9, "5 eV": 2.5}, "plasmonic_quality_−ε1/ε2_at_633_nm": 1.6, "colour_CIELAB": {"L*": 87, "a*": -2, "b*": 14, "C*": 15}, "sunlight_absorbed_by_an_opaque_piece_percent": 28, "daylight_through_a_10_nm_film_percent": 46, "width_of_hyperbolic_range_eV": 0.0, "absorption_of_a_small_sphere_in_water_um2_per_um3": {"400 to 700 nm": 35, "700 to 1350 nm": 3.5}, "mean_interband_ε2_from_800_to_2500_nm": 44}, "ground_state": {"method": "r²SCAN", "program": "dft", "energy_above_hull_meV_per_atom": 9, "magnetic_order": "none"}, "notes_on_the_results": {"notes": ["The free electrons' plasma energy is 4.36 eV (4.5 across c and 4.2 along c). With the transitions between bands, the lowest plasmon lies at 8.80 eV, where the mean ε₁ rises through zero and ε₂, with the free electrons' part, is 1.3. By axis, the lowest plasmons are: 7.61 eV across c and none under 8 eV along c.", "Up to 8 eV, the mean ε₂ of the transitions between bands has a local peak of 3.0 at 5.9 eV. It is already over 1 at 0.3 eV, the lowest energy that is looked at, so no onset is given. A clear window, in which it stays under 1 just above the plasmon, is looked for only where the plasmon lies under 5 eV.", "At 633 nm, by axis, ε is −14 + 7.4i across c and −9.3 + 8.7i along c. Depending on the polarisation, it reflects 80% across c and 68% along c, a contrast of 12 points.", "Between 0.5 and 5 eV, a small sphere of it in water absorbs with its most prominent peak at 4.78 eV, where its cross-section for each volume is 149 μm² per μm³ and ε is −2.5 + 2.9i for the polarisation that absorbs most. The sphere's plasmon needs ε₁ near −3.5 and a small ε₂.", "From 7.61 eV to 7.92 eV, ε₁ is negative for one polarisation and positive for another. But to count as hyperbolic it has to be larger in size than ε₂ in both, and no such range is 0.05 eV wide. Within that stretch it comes nearest at 7.84 eV, where ε is 0.02 + 1.6i across c and −0.28 + 1.5i along c.", "The remaining notes are on the crystal's structure and ground state.", "The crystal lies 9 meV per atom above another structure of this formula, one from the Materials Project in space group Pnma."]}, "run_times": {"this_property": ["r²SCAN single point with independent-particle optics (9 atoms, 360 k-points, 146 bands, k·p interpolation between the k-points): 72 s on 4 vCPUs (AMD EPYC)."]}}